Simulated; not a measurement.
{"reaction": "MoCl4(PMe3)2 + H2 → MoHCl3(PMe3)2 + HCl", "what": "Exchange of Cl in tetrachlorobis(trimethylphosphine)molybdenum with H2, in the gas", "ligands": {"PMe3": "trimethylphosphine"}, "about": "Each species is calculated as one uncharged molecule in vacuum, in its lowest form found, whatever its form in a real solid, liquid or vapour. Molecules are chosen to fill series, and some have never been made.", "series": ["Exchange of Cl in MoCl4Z2 (Z neutral) with H2, in the gas", "Exchange of Cl in MoCl4(PMe3)2 with a co-reactant, in the gas"], "method": {"program": "The DFT code, in Gaussian basis sets, with all electrons and scalar relativity (X2C).", "structures": "Shapes, conformers and spins were searched with the learned potential OrbMol-v2. The lowest few of each spin were then relaxed in PBE0-D3(BJ), which also gave the harmonic vibrations. That used x2c-TZVPPall on C and H, and the energies' basis on other atoms.", "energies": "Single points on those structures, each with a search for lower electronic states, in x2c-TZVPPall (quadruple zeta from K on) with added diffuse functions, and with no counterpoise correction. Open shells are unrestricted, and so is a singlet where that lowers it. Each species has the spin that is lowest in ωB97M-V, which is the main method. ωB97M(2) is a double hybrid. Its second-order term can fail badly for a partly filled d shell, above all in the first row.", "thermal_terms": "An ideal gas at 1 bar, of rigid rotors with PBE0-D3(BJ)'s unscaled harmonic vibrations. The entropy of modes under about 100 cm⁻¹ is damped by Grimme's formula. Only one conformer counts, so entropies and free energies of floppy molecules are rough. All the methods share these terms, and the spin–orbit shift.", "charges_and_bond_orders": "Intrinsic charges and spin populations come from the DFT code's own form of intrinsic atomic orbitals, and bond orders are Wiberg–Mayer indices in similar orbitals.", "spin_orbit_coupling": "Its shift is that of self-consistent two-component PBE0, in a triple-zeta basis with spin–orbit core potentials on heavy atoms. A light degenerate radical has its first-order lowering instead, and a free F, Cl or Br atom has its hydride's shift plus that lowering (an atom's from the DFT code's built-in PBE atom)."}, "check_against_measurements": "This reaction counts as unchecked, as the check had too few cases like it. On 30 measured exchange enthalpies (nearly all the mean, per ligand, of replacing all of a centre's halides, methyls or hydrides with HF or water), ωB97M-V is off by a mean of 5 kJ/mol (11%), and passes the marks that were set beforehand.", "check_of_the_search": "Of 139 random reactions that were searched again, with 2.5 times the effort and other random starts, 0 of 263 species and 2 of 32 saddles came out over 4 kJ/mol lower. The largest fall in a barrier was 41 kJ/mol (13%). The reaction enthalpies moved by a mean of 0.1 kJ/mol (0.04%). That leaves out 1 whose repeat hadn't ended.", "products_less_reactants": {"enthalpy_at_298_K_kJ_per_mol": {"ωB97M-V": 82.8, "PBE0-D3(BJ)": 80.7, "r²SCAN-D4": 93.8, "ωB97M(2)": 87.2}, "agreement": "The 4 values agree on its sign. They span 13 kJ/mol, or 16% of ωB97M-V's.", "its_parts_kJ_per_mol": {"ωB97M-V electronic energy": 78.7, "spin–orbit shift": 0.3, "PBE0-D3(BJ) zero-point energy": 8.6, "heating to 298 K": -4.8}, "PBE0-D3(BJ)_entropy_at_298_K_J_per_mol_K": 19, "ωB97M-V_Gibbs_energy_at_1_bar_kJ_per_mol": {"298 K": 77, "500 K": 73, "700 K": 70}, "D3(BJ)_dispersion's_part_of_PBE0's_value_kJ_per_mol": 7.6}, "barrier": {"path": "One step, in the reactant's spin, in which one molecule of the co-reactant binds to the centre, and passes a hydrogen to the leaving ligand's donor atom. No other mechanism was searched, and one may be faster. Oxidative addition followed by reductive elimination, a common path on a centre with d electrons to spare, wasn't searched.", "search": "It's the lowest found in 32 tries with the learned potential OrbMol-v2, refined in PBE0-D3(BJ). It was followed downhill to both sides in PBE0-D3(BJ) too.", "check_against_measurements": "This kind of step is unchecked, as the check had no such case. A check on 9 measured activation energies (of β-hydride elimination from alkyls of B, Al and Ga, and of the decay of SiH4, Si2H6 and GeH4) missed its marks, as only 5 gave a saddle in PBE0. With ωB97M-V added for such saddles, 9 of the same cases give one, and ωB97M-V is off by a mean of 10 kJ/mol (6.3%), and most on Si2H6, whose saddle lies under its products. Its changes between like molecules are 83% off, and too few are clear for a verdict.", "from_the_separate_reactants_to_the_saddle_without_tunnelling": {"enthalpy_at_298_K_kJ_per_mol": {"ωB97M-V": 99.4, "PBE0-D3(BJ)": 104.1, "r²SCAN-D4": 112.6, "ωB97M(2)": 105.1}, "agreement": "The 4 values agree on its sign. They span 13 kJ/mol, or 13% of ωB97M-V's.", "its_parts_kJ_per_mol": {"ωB97M-V electronic energy": 95.5, "spin–orbit shift": 0.3, "PBE0-D3(BJ) zero-point energy": 10.7, "heating to 298 K": -7.0}, "PBE0-D3(BJ)_entropy_at_298_K_J_per_mol_K": -121, "ωB97M-V_Gibbs_energy_at_1_bar_kJ_per_mol": {"298 K": 136, "500 K": 161, "700 K": 187}, "D3(BJ)_dispersion's_part_of_PBE0's_value_kJ_per_mol": -1.7}, "saddle_in_PBE0-D3(BJ)": {"imaginary_wavenumber_cm⁻¹": 423, "breaking": [{"bond": "H–H", "length_Å": 1.615, "order": 0.06}, {"bond": "Mo–Cl", "length_Å": 2.787, "order": 0.23}], "forming": [{"bond": "Cl–H", "length_Å": 1.317, "order": 0.81}, {"bond": "Mo–H", "length_Å": 1.714, "order": 0.64}], "moving_hydrogen's_intrinsic_charge_e": 0.24, "centre's_intrinsic_charge_e": 0.77, "atoms_Å": "Mo 0.000 0.000 0.000; Cl 1.483 0.057 -1.854; Cl -1.110 -1.883 -0.990; Cl -1.420 -0.759 2.275; Cl 1.098 1.511 1.511; C 1.586 -2.352 2.487; P 1.801 -1.684 0.810; C 1.980 -3.151 -0.237; C 3.462 -0.959 0.855; H 0.659 -2.922 2.538; H 1.530 -1.525 3.195; H 2.423 -3.000 2.754; H 2.806 -3.775 0.107; H 1.048 -3.715 -0.223; H 2.160 -2.822 -1.260; H 3.712 -0.600 -0.143; H 3.459 -0.110 1.536; H 4.195 -1.700 1.180; C -1.763 3.150 -0.037; P -0.676 2.105 -1.046; C -1.561 1.829 -2.601; C 0.670 3.239 -1.480; H -1.923 4.117 -0.516; H -1.289 3.298 0.933; H -2.721 2.652 0.112; H -2.468 1.257 -2.406; H -0.919 1.242 -3.258; H -1.812 2.777 -3.081; H 1.212 3.496 -0.571; H 0.259 4.140 -1.938; H 1.352 2.745 -2.169; H -1.637 0.498 -0.083; H -2.033 -0.472 1.145"}}, "rates": {"method": "Transition-state theory for this one path, with no tunnelling or recrossing, for a free precursor molecule in 100 Pa of the co-reactant. It's capped where the step or its reverse would outrun the collisions of hard spheres 5 Å across. Oxidative addition followed by reductive elimination, a common path on a centre with d electrons to spare, wasn't searched. It's the forward rate alone, in the high-pressure limit, so a small molecule at a reactor's pressure can be far slower, and a surface far faster. The rates aren't checked against measurements, and an error of 10 kJ/mol changes one 8-fold at 300 °C. The methods share their entropies, whose error can be tenfold too, and isn't in the spread.", "200 °C": {"log10_of_the_rate_per_s": {"ωB97M-V": -7.4, "PBE0-D3(BJ)": -7.9, "r²SCAN-D4": -8.9, "ωB97M(2)": -8.0}, "spread_across_methods_in_powers_of_ten": 1.5, "in_ωB97M-V": {"set_by": "the saddle", "ΔH_kJ_per_mol": 97, "log10_of_the_prefactor_of_exp(−ΔH/RT)_per_s": 3.3}}, "300 °C": {"log10_of_the_rate_per_s": {"ωB97M-V": -5.4, "PBE0-D3(BJ)": -5.9, "r²SCAN-D4": -6.7, "ωB97M(2)": -6.0}, "spread_across_methods_in_powers_of_ten": 1.2, "in_ωB97M-V": {"set_by": "the saddle", "ΔH_kJ_per_mol": 96, "log10_of_the_prefactor_of_exp(−ΔH/RT)_per_s": 3.3}}, "400 °C": {"log10_of_the_rate_per_s": {"ωB97M-V": -4.1, "PBE0-D3(BJ)": -4.4, "r²SCAN-D4": -5.1, "ωB97M(2)": -4.5}, "spread_across_methods_in_powers_of_ten": 1.0, "in_ωB97M-V": {"set_by": "the saddle", "ΔH_kJ_per_mol": 96, "log10_of_the_prefactor_of_exp(−ΔH/RT)_per_s": 3.4}}}, "species": [{"species": "MoCl4(PMe3)2", "name": "tetrachlorobis(trimethylphosphine)molybdenum", "formula": "C6H18Cl4MoP2", "spin": "triplet", "⟨S²⟩_in_ωB97M-V": 2.013, "spins_tried": ["singlet", "triplet"], "electronic_energies_of_other_low_spins_over_this_one_kJ_per_mol": {"broken-symmetry singlet (a mixture of spins, with ⟨S²⟩ = 1.00 in ωB97M-V)": {"ωB97M-V": 39.9, "PBE0-D3(BJ)": 40.0, "r²SCAN-D4": 45.9, "ωB97M(2)": 38.6}}, "starts_relaxed": {"by the learned potential": 66, "by DFT, until clearly higher": 5}, "in_PBE0-D3(BJ)": {"bonds_to_the_centre": [{"ligand": "Cl", "count": 2, "distances_Å": {"Mo–Cl": 2.336}, "bond_order": 0.78, "relaxed_force_constant_N_per_m": 168, "ligand's_intrinsic_charge_e": -0.42}, {"ligand": "Cl", "count": 2, "distances_Å": {"Mo–Cl": 2.349}, "bond_order": 0.75, "relaxed_force_constant_N_per_m": 159, "ligand's_intrinsic_charge_e": -0.43}, {"ligand": "PMe3", "count": 2, "distances_Å": {"Mo–P": 2.542}, "bond_order": 0.48, "relaxed_force_constant_N_per_m": 119, "ligand's_intrinsic_charge_e": 0.36}], "angles_degrees": {"Cl–Mo–Cl": [90, 179], "Cl–Mo–P": [87, 90, 91, 92], "P–Mo–P": [176]}, "centre's_charge_e": {"intrinsic": 0.98, "Bader": 1.78}, "centre's_intrinsic_spin_population": 1.82, "dipole_moment_D": 0.33, "highest_filled_level_eV": -6.43, "orbital_gap_eV": 2.91, "zero_point_energy_kJ_per_mol": 616.1, "entropy_at_298_K_J_per_mol_K": 678, "strongest_harmonic_infrared_bands_[cm⁻¹,km/mol]": [[349, 174], [352, 109], [971, 400], [1311, 72], [3058, 55]], "atoms_Å": "Mo 0.000 0.000 0.000; Cl 1.780 0.492 -1.429; Cl -0.975 -1.331 -1.672; Cl -1.759 -0.525 1.462; Cl 0.952 1.366 1.639; C 0.223 -3.560 0.802; P 1.193 -2.036 0.946; C 2.784 -2.433 0.174; C 1.556 -1.903 2.716; H 0.037 -3.767 -0.252; H -0.738 -3.411 1.295; H 0.749 -4.400 1.259; H 3.227 -3.322 0.628; H 2.630 -2.600 -0.892; H 3.457 -1.584 0.288; H 2.228 -1.062 2.880; H 0.626 -1.703 3.249; H 2.009 -2.823 3.091; C -3.131 1.620 -0.974; P -1.345 1.930 -0.964; C -0.946 2.295 -2.694; C -1.160 3.515 -0.104; H -3.666 2.450 -1.439; H -3.475 1.481 0.050; H -3.322 0.700 -1.526; H -1.080 1.386 -3.282; H 0.100 2.593 -2.764; H -1.588 3.087 -3.083; H -1.456 3.391 0.937; H -1.770 4.288 -0.574; H -0.110 3.809 -0.122"}}, {"species": "H2", "name": "hydrogen", "formula": "H2", "smiles": "[H][H]", "spin": "singlet"}, {"species": "MoHCl3(PMe3)2", "name": "trichlorohydridobis(trimethylphosphine)molybdenum", "formula": "C6H19Cl3MoP2", "spin": "triplet", "⟨S²⟩_in_ωB97M-V": 2.015, "spins_tried": ["singlet", "triplet"], "electronic_energies_of_other_low_spins_over_this_one_kJ_per_mol": {"broken-symmetry singlet (a mixture of spins, with ⟨S²⟩ = 0.78 in ωB97M-V)": {"ωB97M-V": 23.6, "PBE0-D3(BJ)": 25.4, "r²SCAN-D4": 27.7, "ωB97M(2)": 18.9}}, "starts_relaxed": {"by the learned potential": 66, "by DFT, until clearly higher": 3}, "in_PBE0-D3(BJ)": {"bonds_to_the_centre": [{"ligand": "H", "count": 1, "distances_Å": {"Mo–H": 1.676}, "bond_order": 0.76, "relaxed_force_constant_N_per_m": 213, "ligand's_intrinsic_charge_e": -0.16}, {"ligand": "Cl", "count": 2, "distances_Å": {"Mo–Cl": 2.364}, "bond_order": 0.7, "relaxed_force_constant_N_per_m": 158, "ligand's_intrinsic_charge_e": -0.46}, {"ligand": "Cl", "count": 1, "distances_Å": {"Mo–Cl": 2.387}, "bond_order": 0.61, "relaxed_force_constant_N_per_m": 151, "ligand's_intrinsic_charge_e": -0.51}, {"ligand": "PMe3", "count": 1, "distances_Å": {"Mo–P": 2.49}, "bond_order": 0.56, "relaxed_force_constant_N_per_m": 125, "ligand's_intrinsic_charge_e": 0.37}, {"ligand": "PMe3", "count": 1, "distances_Å": {"Mo–P": 2.433}, "bond_order": 0.69, "relaxed_force_constant_N_per_m": 126, "ligand's_intrinsic_charge_e": 0.45}], "angles_degrees": {"Cl–Mo–Cl": [89, 98, 137], "Cl–Mo–H": [89, 121, 123], "Cl–Mo–P": [81, 82, 83, 140, 166], "H–Mo–P": [66, 68], "P–Mo–P": [113]}, "centre's_charge_e": {"intrinsic": 0.77, "Bader": 1.54}, "centre's_intrinsic_spin_population": 1.86, "dipole_moment_D": 8.08, "highest_filled_level_eV": -5.76, "orbital_gap_eV": 3.47, "zero_point_energy_kJ_per_mol": 633.0, "entropy_at_298_K_J_per_mol_K": 641, "strongest_harmonic_infrared_bands_[cm⁻¹,km/mol]": [[301, 66], [355, 72], [966, 324], [980, 78], [1305, 84]], "atoms_Å": "Mo 0.000 0.000 0.000; H -0.075 1.113 -1.251; Cl 0.529 0.669 2.205; Cl -1.806 -1.466 0.535; Cl 0.778 -1.597 -1.546; C 3.563 0.054 0.283; P 2.221 1.028 -0.457; C 2.494 2.704 0.191; C 2.698 1.174 -2.201; H 3.405 0.000 1.361; H 3.527 -0.955 -0.128; H 4.536 0.502 0.074; H 2.275 2.711 1.258; H 3.525 3.018 0.022; H 1.823 3.401 -0.311; H 3.721 1.541 -2.293; H 2.606 0.196 -2.671; H 2.017 1.863 -2.702; C -1.229 3.370 0.193; P -1.779 1.641 0.253; C -2.767 1.566 1.770; C -2.992 1.495 -1.084; H -0.734 3.563 -0.759; H -2.075 4.049 0.306; H -0.519 3.540 1.003; H -3.562 2.312 1.740; H -2.115 1.747 2.623; H -3.188 0.566 1.860; H -2.496 1.637 -2.044; H -3.788 2.232 -0.967; H -3.410 0.489 -1.054"}}, {"species": "HCl", "name": "hydrogen chloride", "formula": "HCl", "smiles": "Cl", "spin": "singlet"}], "run_times": ["search over shapes, conformers and spins, with the learned potential OrbMol-v2, 4 runs (2 to 31 atoms): 9 to 731 s each on 4 vCPUs (AMD EPYC).", "PBE0-D3(BJ) relaxations and vibrations, in the DFT code, 2 runs (31 atoms): 1,524 to 3,171 s each on 16 vCPUs (AMD EPYC).", "single points in four functionals, with PBE0's charges and bond orders, in the DFT code, 5 runs (31 to 33 atoms): 264 to 457 s each on 16 vCPUs (AMD EPYC).", "PBE0-D3(BJ) relaxations and vibrations, in the DFT code, 2 runs (2 atoms): 3 to 4 s each on 4 vCPUs (AMD EPYC).", "single points in four functionals, with PBE0's charges and bond orders, in the DFT code, 2 runs (2 atoms): 8 to 10 s each on 4 vCPUs (AMD EPYC).", "PBE0 single points without and with spin–orbit coupling, in the DFT code, 3 runs (31 to 33 atoms): 162 to 271 s each on 16 vCPUs (AMD EPYC).", "PBE0 single points without and with spin–orbit coupling, in the DFT code, 2 runs (2 atoms): 3 s each on 4 vCPUs (AMD EPYC).", "search for the saddle point, with the learned potential OrbMol-v2 (33 atoms): 688 s on 4 vCPUs (AMD EPYC).", "PBE0-D3(BJ) saddle search and vibrations, in the DFT code (33 atoms): 3,268 s on 16 vCPUs (AMD EPYC)."]}